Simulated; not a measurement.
{"formula": "TaVIr2", "space_group": "P4/mmm", "property": "magnetic ordering temperature, exchange couplings and magnons", "method": {"name": "r²SCAN linear response, with a classical Monte Carlo", "program": "The DFT code and UppASD 6.0.2"}, "notes": ["The spins are turned slightly, with all the electrons free to relax, and the energy is mapped on E = −Σ J e·e over pairs of unit vectors, so a positive J favours parallel spins.", "The model leaves out anisotropy, which can hold a collinear order against a small gain.", "The Curie–Weiss temperature is much rougher than an ordering temperature, and can have the wrong sign where couplings compete.", "A coupling's neighbours are the number of such pairs that an atom of its first site has, on average.", "The values leave out spin–orbit coupling.", "The remaining notes are on the crystal's structure and ground state.", "r²SCAN can give a metal moments that are too large, or that the real one lacks, and can choose the wrong order."], "caution": "Some of these results are doubtful; see the notes after them.", "values": {"neel_temperature_K": null, "mean_field_temperature_K": null, "curie_weiss_temperature_K": 243, "model_keeps_the_order": false, "magnon_bandwidth_meV": null, "mean_spins_with_what_they_induce_μB": {"V": 0.87}, "chief_couplings": [{"pair": "V–V", "distance_Å": 2.83, "neighbours": 1, "spins": "parallel", "J_meV": 36.3}, {"pair": "V–V", "distance_Å": 2.83, "neighbours": 2, "spins": "parallel", "J_meV": 26.5}, {"pair": "V–V", "distance_Å": 2.83, "neighbours": 1, "spins": "opposed", "J_meV": 6.5}, {"pair": "V–V", "distance_Å": 4.0, "neighbours": 2, "spins": "parallel", "J_meV": -3.1}, {"pair": "V–V", "distance_Å": 4.0, "neighbours": 2, "spins": "opposed", "J_meV": -0.1}, {"pair": "V–V", "distance_Å": 5.66, "neighbours": 2, "spins": "opposed", "J_meV": -6.0}, {"pair": "V–V", "distance_Å": 5.66, "neighbours": 2, "spins": "parallel", "J_meV": -2.3}, {"pair": "V–V", "distance_Å": 6.32, "neighbours": 8, "spins": "75% opposed", "J_meV": {"from": -0.6, "to": -0.2}}, {"pair": "V–V", "distance_Å": 7.91, "neighbours": 2, "spins": "parallel", "J_meV": 0.3}, {"pair": "V–V", "distance_Å": 7.91, "neighbours": 6, "spins": "33% opposed", "J_meV": 0.16}, {"pair": "V–V", "distance_Å": 8.48, "neighbours": 2, "spins": "parallel", "J_meV": -2.8}, {"pair": "V–V", "distance_Å": 8.48, "neighbours": 1, "spins": "opposed", "J_meV": -2.0}, {"pair": "V–V", "distance_Å": 8.48, "neighbours": 1, "spins": "parallel", "J_meV": -0.4}]}, "structure": {"cell": {"a": 2.828, "c": 7.383}, "sites": [["Ta", "1a", 0, 0, 0], ["V", "1b", 0, 0, 0.5], ["Ir", "2h", 0.5, 0.5, 0.271]], "relaxed_in": "r²SCAN", "starting_structure": "a calculated one from the Alexandria database"}, "ground_state": {"method": "r²SCAN", "program": "dft", "energy_above_hull_meV_per_atom": 36, "magnetic_order": "antiferromagnetic"}, "notes_on_the_results": {"notes": ["With all its spins parallel, the crystal lies 10 meV per spin above this order in r²SCAN, which is far more than in the model. So its spins don't follow the model, and none of these values can be relied on.", "In this calculation it is a metal.", "All of one atom's couplings add up to: V +84.4 meV. In such a sum each counts as positive where it favours this order. The model fades them out between 12 and 24 Å, and each sum is of the faded ones, though the chief couplings are given whole. Pairs that the crystal's symmetry relates have different couplings in this order, which no Heisenberg model on a rigid lattice would give. One cause may be that the order strains the cell, so that the pairs' lengths differ from those listed by up to 0.10 Å. The couplings are therefore averaged, and then add up to: V +46.1 meV. In the model, parallel spins lie 8.3 meV per spin below this order, with the structure held.", "Cooled in UppASD, the model ends in a spiral or canted state, 12 meV per spin below this order. That gain is 33.9% of the cooled state's energy. In that state the V–V pairs at 2.83 Å that are opposed in this order have a mean cosine of +0.71, and the V–V pairs at 2.83 Å that are parallel in this order have a mean cosine of +0.71. That is for the averaged couplings. With those that were calculated, a small turn lowers this order's energy.", "In a classical Monte Carlo (UppASD) the cooled state orders at 57 K, against 270 K in mean field. Since that state isn't the collinear order that was calculated, neither of its temperatures is given as a value. Couplings from small turns may not hold so far from the calculated order, so they suggest only that turning some spins would lower it. In one direction its order has next to no stiffness, since its layers or chains are hardly coupled or since couplings cancel, and a lone layer or chain of such spins never quite orders. So the Monte Carlo's figure is only an estimate: the temperature at which the order spreads across the finite sample that was simulated, or across one of its layers. Whether and where the real crystal orders would depend on its anisotropy and on quantum fluctuations, which are left out.", "The response is on a k-mesh of 595 points, with a smearing of 0.1 eV.", "A metal's distant couplings converge slowly. In our test on 142 metals of up to 16 atoms, by the force theorem, a k-mesh 1.5 times as fine, with the couplings faded out by 36 Å, changed the mean-field temperature by a median 1%. It changed those stiffnesses and magnon speeds that we would give as values by a median 3%, and one in ten by over 14%, and it reversed the order's stability against small turns in 9 of the metals.", "The remaining notes are on the crystal's structure and ground state.", "In its magnetic order, a distortion shifts atoms by up to 0.04 Å, which is averaged out in the structure that is given."]}, "run_times": {"this_property": ["r²SCAN single point (16 atoms, 60 k-points, spin-polarised, light settings): 27 s on 4 vCPUs (AMD EPYC).", "r²SCAN single point with exchange couplings (16 atoms, 595 k-points, spin-polarised): 37 min on 16 vCPUs (Intel Xeon).", "UppASD, classical Heisenberg Monte Carlo temperature scan with the model's ground state (4 spins and 1,980 couplings per cell, supercells of some thousands of spins): 11 min on 2 vCPUs (Intel Xeon).", "Together these used 10 vCPU-hours."]}}